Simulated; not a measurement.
{"series": "Substitutional In at the 90° Shockley partial (double period) in diamond-cubic elements", "what_changes": "the host", "about": "These values are gathered from the members' own records, and the series may have further members that aren't given here. A pair of members is compared in the methods that have both. The methods disagree on it if two put it in opposite orders, each by more than any stated margin, and it's otherwise too close to tell if one is within that margin. Signs are counted likewise. A percentage is null where the mean size is within the margin. Agreement between methods doesn't show that they're right.", "quantities": [{"quantity": "the binding energy at the best place found, with the Fermi level at mid-gap unless a note says otherwise, in eV (positive for attraction)", "methods_and_checks": ["Plane-wave PAW DFT, on periodic arrays of dislocations 1 to 4 nm apart. r²SCAN relaxed the structures, and the other methods are single points. This kind of calculation missed its small check against measurements. In Si, r²SCAN binds neutral O 44% and neutral B 90% more strongly than measured, and neutral Au 53% more weakly, though measurements average over sites. A weaker check of sites, mostly against images of nitride alloys, passed with 9 of 10: in eight cases in GaN, AlN and diamond (four from one experiment) r²SCAN puts the solute on the observed side of the core, as its size alone would, and in GaN it picks the dislocation that gathers more Al, but not the one that gathers more Mg. Binding energies in other hosts, and the charge levels, are unchecked."], "members": [{"member": "Si", "note": "Its charge is −1 at the core and −1 in the perfect crystal. Its record lists doubts.", "r²SCAN": 0.75, "HSE06": 0.77, "dielectric-dependent r²SCAN hybrid": 0.76}, {"member": "Ge", "note": "Its charge is −1 at the core and −1 in the perfect crystal. Its record lists doubts.", "r²SCAN": 0.61, "HSE06": 0.63, "dielectric-dependent r²SCAN hybrid": 0.62}], "agreement": {"margin": 0.03, "all methods": {"on_each_member's_sign": {"agree": 2, "disagree": 0}, "on_each_pair's_order": {"agree": 1, "disagree": 0}}, "HSE06 against r²SCAN": {"on_each_member's_sign": {"agree": 2, "disagree": 0}, "on_each_pair's_order": {"agree": 1, "disagree": 0}, "mean_difference": 0.02, "mean_absolute_difference_as_percent_of_the_mean_size": 2.9, "mean_absolute_difference_in_changes_between_members_as_percent_of_their_mean_size": 0.0}, "dielectric-dependent r²SCAN hybrid against r²SCAN": {"on_each_member's_sign": {"agree": 2, "disagree": 0}, "on_each_pair's_order": {"agree": 1, "disagree": 0}, "mean_difference": 0.01, "mean_absolute_difference_as_percent_of_the_mean_size": 1.5, "mean_absolute_difference_in_changes_between_members_as_percent_of_their_mean_size": 0.0}}}]}